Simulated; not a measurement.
{"formula": "K3PrBi2Se6", "space_group": "C2/m", "property": "effective masses", "method": {"name": "r²SCAN+rVV10 without spin–orbit coupling or phonons, as the bare bands' conductivity masses, averaged over each edge's carriers at 300 K", "program": "Our DFT code and BoltzTraP2 26.3.1", "known_error": "Without spin–orbit coupling, masses in compounds of Tl, Pb, Bi, Po or At can be far off, and in our tests on two lead chalcogenides were about four times the measured ones or more."}, "notes": ["A carrier's mass is the harmonic mean over directions.", "The distance to the next band is the least at one k-point, among the states within 0.1 eV of the edge.", "Spin–orbit coupling on its heavy atoms can change the masses markedly.", "Real 4f levels, which are left out, can lie within the gap, and then take the place of a band edge.", "Values are capped at 50 mₑ. A heavier mass is only rough, and the interpolation's noise can make it far too light.", "Coordinates of k are in the reciprocal axes of the conventional cell.", "The remaining notes are on the crystal's structure and ground state.", "Pr is calculated as trivalent, with its 4f electrons held in the core, so their moment and levels are left out. Its PAW file is pslibrary's, regenerated with an added f projector that was set by agreement with VASP.", "Without spin–orbit coupling, the gap in r²SCAN+rVV10 of a compound of Pb, Bi or Po can be far wider than the real one, as it is in PbTe and Bi₂Te₃.", "With spin–orbit coupling a gap in r²SCAN+rVV10 is usually too narrow, so it needn't be nearer the real one than the gap without.", "The ground state's values with spin–orbit coupling are our DFT code's without it, plus the changes that VASP finds in r²SCAN, since our DFT code can't add it with our PAW files that hold 4f electrons in the core."], "caution": "The crystal's structure or ground state is in some doubt; see the notes after the results.", "values": {"electron_mass_mₑ": 0.62, "electron_masses_by_direction_mₑ": {"along a": 0.42, "along b": 0.43, "normal to the ab plane": 5.5}, "electron_density_of_states_mass_mₑ": 0.93, "effective_density_of_conduction_states_at_300_K_per_cm3": 2.2e+19, "conduction_bottom_at": "zone-boundary point k = (0, 0, 0.5)", "distance_to_the_next_conduction_band_eV": 0.72, "hole_mass_mₑ": 1.0, "hole_masses_by_direction_mₑ": {"along a": 0.69, "along b": 0.71, "normal to the ab plane": "over 50"}, "hole_density_of_states_mass_mₑ": 5.5, "effective_density_of_valence_states_at_300_K_per_cm3": 3.2e+20, "valence_top_at": "zone-boundary point k = (0, 1, 0)", "distance_to_the_next_valence_band_eV": 0.1}, "structure": {"cell": {"a": 7.435, "b": 12.881, "c": 7.991, "beta": 108.07}, "sites": [["K", "2a", 0, 0, 0], ["K", "4g", 0, 0.3329, 0], ["Pr", "2d", 0, 0.5, 0.5], ["Bi", "4h", 0, 0.1667, 0.5], ["Se", "4i", 0.235, 0, 0.7159], ["Se", "8j", 0.2403, 0.3315, 0.7156]], "relaxed_in": "r²SCAN+rVV10", "starting_structure": "a calculated one from the Alexandria database"}, "ground_state": {"method": "r²SCAN+rVV10", "program": "our DFT code", "energy_above_hull_meV_per_atom": 1, "magnetic_order_without_4f_moments": "none"}, "notes_on_the_results": {"notes": ["Holes, whose edge lies at the zone-boundary point k = (0, 1, 0): 0.69 mₑ along a, 0.71 along b and 50 normal to the ab plane, with a harmonic mean of 1.04. Their density-of-states mass, with all bands and valleys, is 5.51 mₑ. At the edge's own wavevector, the next band lies 0.55 eV lower. Among the states within 0.1 eV of the edge, that vertical distance falls to about 0.10 eV.", "The remaining notes are on the crystal's structure and ground state.", "The ground state's band edges weren't searched for again with spin–orbit coupling, so its gap with that may be too wide."]}, "run_times": {"this_property": ["Our DFT code, r²SCAN+rVV10 single point with band energies, 6 runs (12 atoms, 3×3×3 k-mesh): from 11 s (bands at 53 k-points) to 81 s (bands at 320 k-points) on 16 vCPUs (Intel Xeon), summing to 3.5 min.", "BoltzTraP2, band interpolation and Boltzmann transport (12 atoms, 5 bands, 772 irreducible k-points): 40 s on 4 vCPUs (AMD EPYC).", "Together these used 59 vCPU-minutes."]}}